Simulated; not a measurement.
{"formula": "CeU4O10", "space_group": "R-3m", "property": "orbital make-up of the electronic states", "method": {"name": "r²SCAN+U (U = 1 eV on Ce and 1 eV on uranium), with Löwdin's projections of the states", "program": "dft", "known_error": "We haven't tested it with a U on an f shell, and without a U another choice of orbitals often changes a share by 10 to 60% of itself, and typically moves a centre by 0.1 eV, or by 0.3 for an early metal's d and 0.7 for a metal's p."}, "notes": ["The DFT code projects the states on free atoms' orbitals, made orthogonal by Löwdin's method, and our own script averages over energy, so counts and shares are approximate.", "A shell's centre is the mean energy of the middle 80% of its filled states, over all its element's atoms, and its marks are the means around their 10% and 90% points. Its count includes its share of the bonds, so a formally empty shell has one too.", "What a shell has below the lowest energy that is counted, as in the 2s bands of N, O and F, is left out, so its count can be short.", "Energies are from the Fermi level, and states are counted down to −12 eV. A shell may have gaps between its marks, so its centre is a mean and needn't be a level. Weight in a distant band can pull a mark far out, and the centre too.", "The U lowers the filled states of the shell that it acts on and raises the empty ones, so these figures depend on its size.", "In reality the 5f states of U are much changed by spin–orbit coupling and by correlation, which are left out, so their figures are only a rough guide.", "Densities of states are of both spins, and are converged to about 5%, except beside narrow peaks and in dips. Those at the Fermi level are averaged over about 0.1 eV, so beside a steep edge they take in its tail.", "The rest of the states lies in shells that aren't named, such as most elements' outer s, or in no orbital, as between the atoms. Most metals' empty p shells aren't projected on, so their neighbours' counts and shares take in part of that weight.", "The d shells of Ce and U are wide enough to take in part of the neighbours' states, so their weight in the filled states and at the Fermi level can be too high.", "These states are calculated without spin–orbit coupling, which would split Ce 4f.", "The remaining notes are on the crystal's structure and ground state.", "The ground state's moments on uranium are the spins alone, without the orbital moments that spin–orbit coupling brings. The real moments on uranium, and their order, may be quite different, or they may vanish.", "r²SCAN+U can choose the wrong magnetic order, or give one to a crystal that really has none."], "caution": "The crystal's structure or ground state is in some doubt; see the notes after the results.", "structure": {"cell": {"a": 3.901, "c": 46.688}, "sites": [["Ce", "3a", 0, 0, 0], ["U", "6c", 0, 0, 0.2], ["U", "6c", 0, 0, 0.4001], ["O", "6c", 0, 0, 0.0526], ["O", "6c", 0, 0, 0.1503], ["O", "6c", 0, 0, 0.2491], ["O", "6c", 0, 0, 0.3524], ["O", "6c", 0, 0, 0.4501]], "relaxed_in": "r²SCAN+U (U = 1 eV on Ce and 1 eV on uranium)", "starting_structure": "a calculated one from the Alexandria database"}, "values": {"filled_shells": {"Ce 5d": {"electrons_per_atom": 1.2, "centre_eV": -4.76, "lower_mark_eV": -5.8, "upper_mark_eV": -3.4}, "Ce 4f": {"electrons_per_atom": 1.0, "centre_eV": -1.2, "lower_mark_eV": -3.9, "upper_mark_eV": 0.0}, "U 6d": {"electrons_per_atom": 1.4, "centre_eV": -5.33, "lower_mark_eV": -6.3, "upper_mark_eV": -3.8}, "U 5f": {"electrons_per_atom": 2.7, "centre_eV": -1.58, "lower_mark_eV": -4.5, "upper_mark_eV": -0.2}, "O 2p": {"electrons_per_atom": 4.7, "centre_eV": -4.29, "lower_mark_eV": -5.9, "upper_mark_eV": -3.0}}, "states_at_the_fermi_level_per_eV_per_atom": 0.43, "mean_states_per_eV_per_atom_in_ranges_from_the_fermi_level": {"−1.5 to 0 eV": 0.36, "−0.3 to 0 eV": 0.5, "0 to 0.3 eV": 0.16, "0 to 1.5 eV": 0.37}, "shares_at_the_fermi_level_percent": {"Ce 4f": 57, "U 5f": 34, "O 2p": 7, "U 6d": 1, "the rest": 1}, "states_at_the_fermi_level_per_eV_per_atom_of_its_element": {"Ce 5d": 0.007, "Ce 4f": 3.67, "U 6d": 0.015, "U 5f": 0.55, "O 2p": 0.048}}, "ground_state": {"method": "r²SCAN+U", "program": "dft", "energy_above_hull_meV_per_atom": 13, "magnetic_order": "ferromagnetic", "kind_of_order_is_decided_in_this_method": false}, "notes_on_the_results": {"notes": ["Within 1.5 eV of the Fermi level the density of states, per eV and atom and averaged over about 0.1 eV, is highest (1.34) at the upper end of that range. Unaveraged, it is under 0.002, as in a gap or a very light band, from about −2.58 to −1.03 eV.", "The remaining notes are on the crystal's structure and ground state.", "The magnetic order is undecided, since the lowest states are too close to rank with confidence.", "An order of the f orbitals strains the crystal by up to 0.2% and shifts atoms by up to 0.04 Å, which is averaged out in the structure that is given.", "The electrons with a U may settle in several states, and this is the lowest that a search found in this cell.", "The ground state's Fermi level lies about 0.6 eV below a gap of about 0.4 eV, with 1 hole between them for every 15 atoms.", "The crystal comes out as a metal with its U, which suits insulators: a U favours moments, and an order of charges or orbitals that would open a gap can be missed."]}, "run_times": {"this_property": ["r²SCAN+U single point with density of states (15 atoms, 363 k-points, 2,000-point k-mesh for the density of states, spin-polarised): 15 min on 16 vCPUs (Intel Xeon)."]}}